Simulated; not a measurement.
{"formula": "Zr2NiRuBi2", "space_group": "I-42d", "property": "second-order optical susceptibility", "method": {"name": "r²SCAN perturbation theory to third order, for the electrons at low frequency with the ions held", "program": "The DFT code, with our own scripts for the figures over directions", "known_error": "In our tests on CdTe, ZnGeP₂, GaAs and ZnO, whose gaps in r²SCAN are under 1.5 eV, the largest entries were 1.2, 1.2, 1.35 and 3.2 times those measured with infrared light (ZnO's by Zu et al., arXiv:2304.14532), and a smaller entry was far rougher."}, "notes": ["The response has local fields but no excitons, and keeps r²SCAN's own gap, which is about 0.6 eV on its k-mesh, though a mesh can miss the band edges.", "d is half of χ⁽²⁾, in Voigt's notation with x, y and z along a, b and c. Symmetry, and Kleinman's at low frequency, gives the entries that aren't listed, and all change sign in the inverted crystal.", "A powder's d is Kurtz and Perry's root mean square over orientations, which ignores phase matching. The largest d is a size, without its sign.", "A direction in square brackets is a lattice vector's.", "If spin–orbit coupling, which this response leaves out, makes the real gap narrower than r²SCAN's is without it, the electrons' response is probably larger, and if it closes or inverts the gap these values don't hold.", "The tests that give the known error had no compound of Bi.", "The remaining notes are on the crystal's structure and ground state.", "Without spin–orbit coupling, the gap in r²SCAN of a compound of Pb, Bi or Po can be far wider than the real one, as it is in PbTe and Bi₂Te₃."], "structure": {"cell": {"a": 6.333, "c": 12.638}, "sites": [["Zr", "8d", 0.2538, 0.25, 0.125], ["Ni", "4a", 0, 0, 0], ["Ru", "4b", 0, 0, 0.5], ["Bi", "8d", 0.7592, 0.25, 0.125]], "relaxed_in": "r²SCAN", "starting_structure": "a calculated one from the Open Quantum Materials Database"}, "values": {"powder_d_pm_per_V": 140, "largest_d_with_pump_and_harmonic_polarised_alike_pm_per_V": 191, "light_polarised_for_that_d": "along [221]", "d_pm_per_V": {"d14": 165}, "refractive_indices_for_light_polarised": {"across c": 4.419, "along c": 4.445}, "miller_ratio_pm_per_V": 0.022}, "ground_state": {"method": "r²SCAN", "program": "dft", "energy_above_hull_meV_per_atom": 0, "magnetic_order": "none"}, "notes_on_the_results": {"notes": ["Miller's ratio is the powder's d over the cube of the mean linear susceptibility. The run bounds its own numerical error at 0.46 pm/V in an entry of d."]}, "run_times": {"this_property": ["r²SCAN DFPT Raman tensors and χ⁽²⁾ with their ground state (12 atoms, 4×4×4 k-mesh, 6×6×6 k-mesh for the density and further k-points of its own for the field's response): 8.4 min on 16 vCPUs (Intel Xeon)."]}}